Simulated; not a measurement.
{"formula": "C4H8BNaO4", "space_group": "C2/c", "property": "relaxed structure and formation energy", "method": {"name": "r²SCAN+rVV10", "program": "dft", "known_error": "On molecular and organic crystals with hydrogen in our tests, none with a Hubbard U, it put 14 formation energies 0.1 eV per atom below their measured enthalpies, and made volumes 5% too small, on average. Its competing phases and elements may have used any of our builds. Put on one zero, their energies agreed within 0.13 meV per atom in nine of ten, but about one magnetic run in fifty ended in another state."}, "notes": ["A learned potential took the relaxation's first steps, and DFT finished it. No distortion of lower symmetry was looked for, except any that an order of spins or orbitals brings, so the crystal may be unstable against one.", "The hull is built from a list of measured and predicted phases of these elements, in the same method. Most of those were relaxed by a learned potential and then loosely by DFT, which in a few left the potential's cell as it was.", "The formation energy leaves out zero-point energy, which matters with so much hydrogen.", "An organic compound can lie far above the hull and still keep, since its bonds change only over high barriers.", "The groups are judged by their atoms' distances, and leave out bonds to metals.", "A label such as H1 counts that element's sites, in the structure's order.", "Our list of phases has no other structure of this formula, so none was compared.", "The gap in r²SCAN+rVV10 is typically 20 to 30% too narrow, by our tests."], "values": {"formation_energy_eV_per_atom": -0.802, "energy_above_hull_meV_per_atom": 188, "cohesive_energy_eV_per_atom": 4.6, "band_gap_eV": 4.9, "gap_is_direct": true, "least_direct_gap_eV": 4.9, "density_g_per_cm3": 1.65, "volume_Å3_per_atom": 8.61, "magnetic_order": "none", "covalent_groups_of_non_metals_per_formula_unit": {"C4H8BO4": 1}, "dimensions_of_bonding": 1, "is_polar": false, "nearest_neighbours_Å": {"H–C": 1.09, "C–O": 1.42, "B–O": 1.46, "Na–O": 2.34}, "neighbours": {"Na": "6 O (2 at 2.34, 2 at 2.41 and 2 at 2.42 Å)", "H1, H2, H3 and H4": "1 C at 1.09 to 1.10 Å", "B": "4 O (2 at 1.46 and 2 at 1.49 Å)", "C1 and C2": "2 H at 1.09 to 1.10 Å (107 to 109° apart), 1 O at 1.42 Å and 1 C at 1.53 Å (O–C–C 104 to 105°)", "O1": "1 C at 1.42 Å, 1 B at 1.46 Å (C–O–B 109°) and 1 Na at 2.34 Å", "O2": "1 C at 1.42 Å, 1 B at 1.49 Å (C–O–B 109°) and 2 Na at 2.41 and 2.42 Å"}, "shortest_distances_of_other_pairs_Å": {"Na–Na": 3.68}, "lowest_mixture_of_other_formulas": [{"formula": "NaB(OH)4", "space_group": "P2_1/c", "share_of_atoms": 0.556, "formation_energy_eV_per_atom": -1.653, "structure_is_from": "the Materials Project"}, {"formula": "CH4", "space_group": "I-43m", "share_of_atoms": 0.278, "formation_energy_eV_per_atom": -0.258, "structure_is_from": "the Materials Project"}, {"formula": "C", "share_of_atoms": 0.167}], "energy_above_that_mixture_meV_per_atom": 188}, "measured": ["Measured at 113 K: a = 7.990 Å, b = 14.675 Å, c = 5.707 Å and β = 104.27° (Gainsford and Kemmitt, Acta Crystallographica E, 2004; COD 2204676). The relaxed volume is 4.4% smaller. In the measured cell, the relaxed fractional coordinates put every atom but H within 0.05 Å of its measured place, and every H within 0.17 Å. A measured place of H is often rough, above all where it was found with X-rays, which hardly see H and put it too near the atom that it is bonded to.", "Measured: volume 9.01 Å³/atom (113 K, diffraction)."], "structure": {"cell": {"a": 7.892, "b": 14.244, "c": 5.694, "beta": 104.48}, "sites": [["Na", "4e", 0, 0.0821, 0.25], ["H", "8f", 0.1009, 0.4041, 0.9444], ["H", "8f", 0.1439, 0.3209, 0.4002], ["H", "8f", 0.1512, 0.4722, 0.215], ["H", "8f", 0.1975, 0.2621, 0.1554], ["B", "4e", 0, 0.8806, 0.25], ["C", "8f", 0.1964, 0.4145, 0.1186], ["C", "8f", 0.2254, 0.3247, 0.2712], ["O", "8f", 0.0954, 0.1719, 0.603], ["O", "8f", 0.1366, 0.0633, 0.9192]], "relaxed_in": "r²SCAN+rVV10", "before_relaxation": {"source": "a measured one from the Crystallography Open Database", "space_group": "C2/c", "cell": {"a": 7.99, "b": 14.675, "c": 5.707, "beta": 104.27}, "sites": [["Na", "4e", 0, 0.0802, 0.25], ["H", "8f", 0.1175, 0.4014, 0.9611], ["H", "8f", 0.1553, 0.3271, 0.3884], ["H", "8f", 0.1552, 0.4629, 0.2021], ["H", "8f", 0.204, 0.272, 0.1703], ["B", "4e", 0, 0.8817, 0.25], ["C", "8f", 0.2006, 0.4131, 0.1182], ["C", "8f", 0.2296, 0.3271, 0.2728], ["O", "8f", 0.0939, 0.17, 0.6035], ["O", "8f", 0.1342, 0.0635, 0.9167]]}}, "notes_on_the_results": {"notes": ["Through its 6 O, Na shares edges with 2 Na and 3 B. Through its 4 O, B shares edges with 3 Na. That count leaves out C.", "The strongest bonds, judged by their lengths, form chains, and the shortest contact between those is H–H at 2.16 Å. Between atoms other than H it is C–O at 3.21 Å.", "The formation energy is relative to bcc Na, H₂ molecules, α-rhombohedral B, graphite and O₂ molecules.", "The relaxed crystal is itself among the listed phases, and the Materials Project or the COD lists a sample in its space group.", "No moments survive from a start with parallel spins.", "The band gap is direct, at Γ."]}, "run_times": {"relaxation_and_ground_state": ["The learned potential PET-MAD, first guess at the structure, which DFT may not use (36 atoms): 16 s on 4 vCPUs (Intel Xeon).", "r²SCAN+rVV10 single point (36 atoms, 36 k-points, spin-polarised): 9 s on 16 vCPUs (AMD EPYC).", "r²SCAN+rVV10 relaxation, 2 runs (36 atoms): 12 s (135 k-points, 2 steps) and 25 s (36 k-points, 14 steps) on 16 vCPUs (AMD EPYC).", "r²SCAN+rVV10 single point with band energies, 2 runs (36 atoms, 36 k-points): 5 s (bands at 5 k-points) and 11 s (bands at 72 k-points) on 16 vCPUs (AMD EPYC).", "Together these used 18 vCPU-minutes."]}}